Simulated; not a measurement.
{"formula": "Rb2Te2", "space_group": "Pbam", "property": "electric field gradients and quadrupole couplings", "method": {"name": "r²SCAN+rVV10", "program": "dft", "known_error": "In our tests on 74 crystals, 83 quadrupole couplings of various elements lay typically 10% from the measured ones, and within 25% four times in five, though small ones can be far off."}, "notes": ["The gradients are for atoms at rest. Vzz is the tensor's principal value of largest size. A coupling is the size of eQVzz/h, for the isotope's tabulated quadrupole moment Q (Stone, IAEA, INDC(NDS)-0833, 2021).", "Spin–orbit coupling is left out, which can move the gradients at and beside Te. In our tests it moved some heavy elements' by next to nothing, and Bi's in Bi₂Se₃ by over half.", "The remaining notes are on the crystal's structure and ground state.", "Without spin–orbit coupling, a narrow gap in r²SCAN+rVV10 of a compound of Sb, Te, Hg or Tl can be too wide as well as too narrow."], "caution": "The crystal's structure or ground state is in some doubt; see the notes after the results.", "structure": {"cell": {"a": 5.774, "b": 11.036, "c": 4.845}, "sites": [["Rb", "4g", 0.1679, 0.1344, 0], ["Te", "4h", 0.1432, 0.3959, 0.5]], "relaxed_in": "r²SCAN+rVV10", "starting_structure": "a calculated one from the Materials Project"}, "values": {"sites": {"Rb": {"Vzz_1e21_V_per_m2": 3.25, "asymmetry": 0.7, "Vzz_axis": "towards a neighbouring Rb", "isotope": "87Rb", "quadrupole_coupling_size_MHz": 10.5, "highest_NQR_line_MHz": 5.66}, "Te": {"Vzz_1e21_V_per_m2": 82.4, "asymmetry": 0.07}}}, "ground_state": {"method": "r²SCAN+rVV10", "program": "dft", "energy_above_hull_meV_per_atom": 0, "magnetic_order": "none"}, "notes_on_the_results": {"notes": ["The remaining notes are on the crystal's structure and ground state.", "Only estimates put some other structures of this formula higher, so one may still be lower. They rest on stored DFT results in the DFT code's r²SCAN, shifted by a fit to the scale of the DFT code's r²SCAN+rVV10. Only the shift depends on structures that a learned potential relaxed."]}, "run_times": {"this_property": ["r²SCAN+rVV10 single point with electric field gradients (8 atoms, 120 k-points): 15 s on 4 vCPUs (AMD EPYC)."]}}